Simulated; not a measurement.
{"formula": "CsNaMoO4·2H2O", "space_group": "P2_12_12_1", "property": "surface energy and band edges", "of": {"face": "(0 0 1)", "termination": "O, with O at 0.22 Å and H at 0.56 Å beneath it as cut"}, "method": {"name": "r²SCAN on a slab, with HSE06 for the band edges that are marked so", "program": "dft", "known_error": "In our tests on ten faces, ionisation energies were on average 0.4 eV off in HSE06 and 0.8 in r²SCAN, and up to 1.1 and 1.7 too low (MgO), and seven faces' affinities 0.3 and 0.4 eV off on average, and up to 0.9 and 1.2; the surface energy is untested."}, "notes": ["The band edges are the crystal's own, and leave out the face's states in the gap.", "The slab is bare and stoichiometric. A learned potential (PET-OMat) chose its cut and starting positions, from which r²SCAN relaxed it, with its middle held. A reconstruction may have been missed.", "The remaining notes are on the crystal's structure and ground state.", "In a wide-gap oxide of Ti, V, Nb, Ta, Mo or W, the gap in r²SCAN is typically 0 to 15% below the measured edge of absorption, by our tests."], "caution": "Some of these results are doubtful; see the notes after them.", "structure": {"cell": {"a": 6.356, "b": 8.594, "c": 13.627}, "sites": [["Cs", "4a", 0.0659, 0.1442, 0.1406], ["Na", "4a", 0.1318, 0.2405, 0.4934], ["Mo", "4a", 0.0604, 0.089, 0.8608], ["O", "4a", 0.0395, 0.2675, 0.9246], ["O", "4a", 0.1001, 0.9396, 0.9478], ["O", "4a", 0.1209, 0.578, 0.9121], ["O", "4a", 0.1303, 0.707, 0.1288], ["O", "4a", 0.1766, 0.5569, 0.7056], ["O", "4a", 0.2262, 0.9004, 0.2782], ["H", "4a", 0.1332, 0.5848, 0.8407], ["H", "4a", 0.0909, 0.4671, 0.9228], ["H", "4a", 0.1709, 0.7801, 0.181], ["H", "4a", 0.1825, 0.6065, 0.1527]], "relaxed_in": "r²SCAN", "starting_structure": "a measured one from the Crystallography Open Database", "slab": {"atoms": 104, "thickness_A": 27.3, "surface_cell": {"a": 6.36, "b": 8.59, "gamma": 90.0}}}, "values": {"surface_energy_J_per_m2": 0.26, "ionisation_energy_eV": 7.36, "electron_affinity_eV": 2.24, "ionisation_energy_hse06_eV": 8.11, "electron_affinity_hse06_eV": 1.9, "gap_at_face_eV": 4.65, "filled_surface_states_above_valence_top_eV": 0.46, "tensile_surface_stress_averaged_over_directions_N_per_m": 0.2, "outer_atoms_move_out_from_slab_middle_A": {"O": -0.21}}, "ground_state": {"method": "r²SCAN", "program": "dft", "energy_above_hull_meV_per_atom": 0, "magnetic_order": "none"}, "notes_on_the_results": {"notes": ["Relaxing moves H atoms by up to 2.0 Å, so the values are of a face that has rearranged, and may no longer end as it was cut.", "The cut breaks 3.7 Cs–O (2.99 Å) bonds per nm², besides 7.3 Cs–O (3.42 to 3.67 Å) and 3.7 O–H (1.72 Å) contacts and 3.7 H···O (1.88 Å) hydrogen bonds, for the two new faces together.", "Another cut of this face gives 0.32 J/m²."]}, "run_times": {"this_property": ["The learned potential PET-OMat, first guess at the structure, which DFT may not use (52 atoms): 14 s on 4 vCPUs (AMD EPYC).", "The learned potential PET-OMat, screening and relaxations of candidate slabs, 4 runs: from 4.4 min (at most 128 atoms, 1 face) to 19 min (at most 200 atoms, 6 faces) on 16 vCPUs (AMD EPYC), summing to 44 min.", "r²SCAN relaxation in a fixed cell, 8 runs (cell with vacuum): from 27 s (52 atoms, 6 k-points, 7 steps) to 4.3 min (156 atoms, 6 k-points, 7 steps) on 16 vCPUs, summing to 13 min.", "r²SCAN single point, 13 runs: from 10 s (52 atoms, 24 k-points) to 2.5 min (156 atoms, 8 k-points, cell with vacuum) on 16 vCPUs, summing to 10 min.", "r²SCAN single point, 2 runs (52 atoms, 4 k-points, cell with vacuum): 47 s each on 4 vCPUs (Intel Xeon).", "r²SCAN single point with band energies, 5 runs: from 8 s (52 atoms, 18 k-points, bands at 1 k-point) to 3.5 min (104 atoms, 12 k-points, bands at 16 k-points, cell with vacuum) on 16 vCPUs, summing to 9.1 min.", "r²SCAN single point with band energies (52 atoms, 8 k-points, bands at 1 k-point): 26 s on 4 vCPUs (Intel Xeon).", "HSE06 single point with band energies (52 atoms, 8 k-points, bands at 3 k-points): 39 s on 32 vCPUs (Intel Xeon).", "HSE06 single point, 4 runs (cell with vacuum): from 26 s (52 atoms, 4 k-points) to 70 s (104 atoms, 2 k-points) on 16 vCPUs (AMD EPYC), summing to 2.9 min.", "Together these used 22 vCPU-hours.", "These runs were for 4 cuts of its faces together."]}}